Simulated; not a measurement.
{"formula": "Sn3GeS4", "space_group": "Pm", "property": "relaxed structure and formation energy", "method": {"name": "r²SCAN+rVV10", "program": "dft", "known_error": "On layered crystals in our tests, it missed measured formation enthalpies by 0.08 eV per atom and volumes by 1.9% on average. Its competing phases and elements may have used any of our builds. Put on one zero, their energies agreed within 0.13 meV per atom in nine of ten, but about one magnetic run in fifty ended in another state."}, "notes": ["A learned potential took the relaxation's first steps, and DFT finished it. No distortion of lower symmetry was looked for, except any that an order of spins or orbitals brings, so the crystal may be unstable against one.", "The values with spin–orbit coupling rest on a further run, with no atom moved. All the others leave it out.", "The hull is built from a list of measured and predicted phases of these elements, in the same method. Most of those were relaxed by a learned potential and then loosely by DFT, which in a few left the potential's cell as it was.", "A label such as Sn1 counts that element's sites, in the structure's order.", "The formation energy is relative to grey Sn, diamond Ge and orthorhombic S₈.", "Our list of phases has no other structure of this formula, so none was compared."], "caution": "Some of these results are doubtful; see the notes after them.", "values": {"formation_energy_eV_per_atom": -0.453, "energy_above_hull_meV_per_atom": 15, "cohesive_energy_eV_per_atom": 3.8, "band_gap_eV": 0.92, "gap_is_direct": false, "least_direct_gap_eV": 1.33, "density_g_per_cm3": 4.89, "volume_Å3_per_atom": 23.66, "magnetic_order": "none", "formation_energy_with_spin_orbit_eV_per_atom": -0.445, "band_gap_with_spin_orbit_eV": 0.88, "least_direct_gap_with_spin_orbit_eV": 1.32, "dimensions_of_bonding": 2, "is_polar": true, "nearest_neighbours_Å": {"Ge–S": 2.42, "Sn–S": 2.61}, "neighbours": {"Sn1": "6 S (3 at 2.63 to 2.68 and 3 at 3.27 to 3.35 Å) [SnS₃ trigonal pyramid; 1 more S at 3.91 Å]", "Sn2 and Sn3": "3 S at 2.61 to 2.64 Å [SnS₃ trigonal pyramid]", "Ge": "3 S (1 at 2.42 and 2 at 2.48 Å) [GeS₃ trigonal pyramid]", "S1": "2 Ge at 2.48 Å and 2 Sn at 2.64 and 3.27 Å", "S2 and S3": "3 Sn at 2.61 to 2.68 Å", "S4": "1 Ge at 2.42 Å and 2 Sn at 2.64 Å"}, "shortest_distances_of_other_pairs_Å": {"Sn–Ge": 3.43, "Sn–Sn": 3.49, "Ge–Ge": 3.87}, "lowest_mixture_of_other_formulas": [{"formula": "SnS", "space_group": "Pnma", "share_of_atoms": 0.625, "formation_energy_eV_per_atom": -0.522, "structure_is_from": "the Materials Project"}, {"formula": "SnGeS3", "space_group": "P2_1/c", "share_of_atoms": 0.312, "formation_energy_eV_per_atom": -0.454, "structure_is_from": "the Materials Project"}, {"formula": "Ge", "share_of_atoms": 0.062}], "energy_above_that_mixture_meV_per_atom": 15}, "measured": ["Measured on Ge0.25Sn0.75S (Pnma): band gap 1.27 eV (nanostructure, diffuse reflectance).", "Measured on Ge0.25Sn0.75S (Pnma): smallest direct gap 1.31 eV (nanostructure, diffuse reflectance)."], "structure": {"cell": {"a": 4.446, "b": 3.87, "c": 11.003, "beta": 90.12}, "sites": [["Sn", "1a", 0, 0, 0], ["Sn", "1a", 0.2444, 0, 0.4868], ["Sn", "1b", 0.4963, 0.5, 0.7304], ["Ge", "1b", 0.7311, 0.5, 0.2333], ["S", "1a", 0.3857, 0, 0.2534], ["S", "1a", 0.8876, 0, 0.7606], ["S", "1b", 0.3904, 0.5, 0.9632], ["S", "1b", 0.8531, 0.5, 0.4478]], "relaxed_in": "r²SCAN+rVV10", "before_relaxation": {"source": "a calculated one from the Open Quantum Materials Database", "space_group": "Pm", "cell": {"a": 4.384, "b": 3.945, "c": 11.201, "beta": 90.25}, "sites": [["Sn", "1a", 0, 0, 0], ["Sn", "1a", 0.2631, 0, 0.492], ["Sn", "1b", 0.4993, 0.5, 0.7348], ["Ge", "1b", 0.7428, 0.5, 0.2428], ["S", "1a", 0.3873, 0, 0.2595], ["S", "1a", 0.9049, 0, 0.7621], ["S", "1b", 0.4064, 0.5, 0.9665], ["S", "1b", 0.857, 0.5, 0.4563]]}}, "notes_on_the_results": {"notes": ["Through its 6 S, Sn1 shares edges with 6 Sn, and corners with 7 Sn (Sn–S–Sn 106 to 160°) and 2 Ge. Through its 3 S, Sn2 shares corners with 3 Sn (Sn–S–Sn 94 to 135°) and 4 Ge. Through its 3 S, Sn3 shares edges with 2 Sn, and corners with 4 Sn (Sn–S–Sn 95 to 106°). Through its 3 S, Ge shares corners with 6 Sn and 2 Ge (Ge–S–Ge 103°).", "The strongest bonds, judged by their lengths, form layers, and the shortest contact between those is Sn–S at 3.27 Å.", "No moments survive from a start with parallel spins.", "The band gap is indirect, from a point near k = (0.46, 0, 0.29) to a point near k = (0, 0.33, 0). The least direct gap lies at the zone-boundary point k = (0.5, 0, −0.5). Here k is in the reciprocal axes of the conventional cell.", "At its size, the gap in r²SCAN+rVV10 is typically 20 to 40% too narrow, by our tests, and can be under half the real one."]}, "run_times": {"relaxation_and_ground_state": ["The learned potential PET-MAD, first guess at the structure, which DFT may not use (8 atoms): 12 s on 4 vCPUs (AMD EPYC).", "r²SCAN+rVV10 single point, 2 runs (8 atoms): 9 s (40 k-points) and 11 s (50 k-points, spin-polarised) on 4 vCPUs (AMD EPYC).", "r²SCAN+rVV10 relaxation (8 atoms, 50 k-points, 9 steps): 22 s on 4 vCPUs (AMD EPYC).", "r²SCAN+rVV10 relaxation (8 atoms, 196 k-points, 8 steps): 20 s on 16 vCPUs (AMD EPYC).", "r²SCAN+rVV10 single point with band energies (8 atoms, 50 k-points, bands at 112 k-points): 11 s on 16 vCPUs (AMD EPYC).", "r²SCAN+rVV10 single point with band energies, 2 runs (8 atoms, 50 k-points): 15 s (bands at 44 k-points) and 15 s (bands at 38 k-points) on 4 vCPUs (AMD EPYC).", "r²SCAN+rVV10+SOC single point with band energies (8 atoms, 40 k-points, bands at 15 k-points): 10 s on 16 vCPUs (AMD EPYC).", "Together these used 17 vCPU-minutes."]}}